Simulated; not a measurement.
{"formula": "VNi6Cu", "space_group": "P-6m2", "property": "altermagnetism and spin splitting", "method": {"name": "r²SCAN", "program": "dft", "known_error": "Its classing of a given order agreed with a second analysis for all 137 antiferromagnets in our tests, so it is as sure as the calculated order and structure."}, "caution": "The crystal's structure or ground state is in some doubt; see the notes after the results.", "values": {"is_altermagnet": false, "largest_spin_moment_within_a_sphere_μB": 0.28}, "structure": {"cell": {"a": 4.987, "c": 4}, "sites": [["V", "1a", 0, 0, 0], ["Ni", "3j", 0.5004, 0.4996, 0], ["Ni", "3k", 0.8319, 0.1681, 0.5], ["Cu", "1d", "1/3", "2/3", 0.5]], "relaxed_in": "r²SCAN", "starting_structure": "a calculated one from the Alexandria database"}, "ground_state": {"method": "r²SCAN", "program": "dft", "energy_above_hull_meV_per_atom": 67, "magnetic_order": "antiferromagnetic", "kind_of_order_is_decided_in_this_method": false}, "notes_on_the_results": {"notes": ["In the calculated order, spins are parallel out to 2.47 Å, and opposed in 1/3 of the Ni1–Ni1 pairs at 2.49 Å and in 2/3 of the Ni2–Ni2 pairs at 2.52 Å. An element's sites are numbered as they come in the structure. The real crystal's pattern can be another.", "It isn't an altermagnet, since a translation takes one spin's atoms to the other's, which makes the two spins' bands the same at every k-point. None of the orders that were searched is one.", "The remaining notes are on the crystal's structure and ground state.", "The magnetic order is undecided, since the lowest states are too close to rank with confidence. DFT often gives a metal weak moments that the real one lacks, so this one's may not be real."]}}